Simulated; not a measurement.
{"formula": "Ti2GeSi", "space_group": "P2_1/m", "property": "dilute substitutional solute", "of": {"solute": "Bi"}, "method": {"name": "r²SCAN supercell, relaxed in a fixed cell and corrected for its strain", "program": "dft", "known_error": "In pure non-magnetic metals, plain r²SCAN missed 22 measured heats of solution by 0.13 eV on average and up to 0.5, 32 changes of volume by 0.6 Å³ and up to 3.8, with transition metals' the worst, and 18 bindings with a vacancy by 0.07 eV and up to 0.2, and all three heats at saturation were 0.3 to 0.7 eV too high; no compound was checked."}, "notes": ["One atom of Bi took the place of one of Ge or Si or Ti in a supercell of 64 atoms that repeats every 10.1 Å, and the atoms were relaxed in the fixed cell. Each of four unlike sites was calculated.", "No site between the atoms was calculated. Each relaxation kept its starting symmetry, so a lower form with less would have been missed. Zero-point motion and the entropy of vibrations are left out.", "An element's sites are numbered in the order in which the structure lists them."], "structure": {"cell": {"a": 5.04, "b": 3.675, "c": 6.623, "beta": 90.23}, "sites": [["Ti", "2e", 0.126, 0.25, 0.1672], ["Ti", "2e", 0.3637, 0.25, 0.6872], ["Ge", "2e", 0.8379, 0.25, 0.5505], ["Si", "2e", 0.6421, 0.25, 0.043]], "relaxed_in": "r²SCAN", "starting_structure": "an ordered model of a disordered alloy, made by putting other elements into a structure from the Materials Project or the Crystallography Open Database and relaxing it with the learned potential PET-OMat"}, "values": {"replaces": "Ge", "heat_of_solution_from_its_element_eV": 2.53, "chemical_potential_of_the_replaced_atom_for_that_heat_from_its_element_eV": 0.0, "heat_of_solution_at_saturation_eV": 2.53, "change_of_volume_Å3_per_solute_atom": 12.6}, "ground_state": {"method": "r²SCAN", "program": "dft", "energy_above_hull_meV_per_atom": 15, "magnetic_order": "none"}, "notes_on_the_results": {"notes": ["Its heat of solution on Ge is 2.53 eV, counted from rhombohedral Bi (space group R-3m). That is for the growth of the host that favours the solute most, with a chemical potential, counted from the element at 0 K, of 0.00 eV for Ge, in equilibrium with solid Ti₅Ge₄ from the Materials Project and solid TiSi from the Materials Project. It would be 3.07 eV on Si, 4.21 eV on Ti1 and 4.45 eV on Ti2, in the growth that favours each. None of the compounds of Bi that were calculated would form first in that growth, so the heat at saturation is the same. The higher that is, the less dissolves.", "Relaxing moves the nearest atoms: 2 Ge by 0.11 Å outwards on average; 7 Ti by 0.01 to 0.20 Å outwards. By the cell's stress and the host's bulk modulus, each atom of Bi would swell the crystal by 12.6 Å³, or 82% of a mean atom's volume. For the fixed cell's strain, 0.05 eV has been taken off its energy there. For so large a misfit, larger cells changed the heats by up to 0.2 eV in our tests. No moment was put on the solute."]}, "run_times": {"this_property": ["Choice of a supercell: 3 s on 16 vCPUs (AMD EPYC).", "r²SCAN single point, 11 runs: from 10 s (8 atoms, 1,152 k-points) to 3.3 min (64 atoms, 144 k-points) on 16 vCPUs (AMD EPYC), summing to 18 min.", "r²SCAN relaxation in a fixed cell, 8 runs (64 atoms, 18 k-points): from 46 s (4 steps) to 74 s (5 steps) on 16 vCPUs (AMD EPYC), summing to 7.7 min.", "Together these used 6.9 vCPU-hours.", "Its runs, timed or not, include those on the perfect crystal, but not any shared ones behind its elements' energies and its competing phases."]}}